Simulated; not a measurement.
{"formula": "LiHgI", "space_group": "Cmcm", "property": "refractive index and optical absorption", "method": {"name": "r²SCAN+rVV10 by independent particles, moved to HSE06's gap, without excitons, local fields, phonons or spin–orbit coupling", "program": "dft", "known_error": "In our tests on 54 crystals with direct gaps over 1.2 eV, it missed the refractive index measured below the gap by 3% on average, while Abbe numbers were about a quarter too high, and absorption near the edge was often only half the measured."}, "notes": ["If p, d or f levels of Hg and I form a band edge, spin–orbit coupling mixes them, which can brighten a weak or forbidden transition, though not one that parity forbids, and can shrink the spread between polarisations.", "The onsets share the error of HSE06's gap. In our tests on 150 semiconductors to which it gave 1 to 4 eV, HSE06 missed the measured gap by 0.3 eV on average, and was up to about 1 eV too narrow in ionic ones.", "Coordinates of k are in the reciprocal axes of the conventional cell.", "The remaining notes are on the crystal's structure and ground state.", "The gap in r²SCAN+rVV10 is typically 20 to 30% too narrow, by our tests."], "caution": "Some of these results are doubtful; see the notes after them.", "structure": {"cell": {"a": 4.238, "b": 17.231, "c": 5.69}, "sites": [["Li", "4c", 0, 0.2155, 0.25], ["Hg", "4c", 0, 0.0363, 0.25], ["I", "4c", 0, 0.8174, 0.25]], "relaxed_in": "r²SCAN+rVV10", "starting_structure": "a calculated one from the Alexandria database"}, "values": {"refractive_index_at_long_wavelengths": 2.17, "electronic_permittivity": 4.73, "refractive_index_at_589_nm": 2.35, "refractive_index_at_589_nm_by_polarisation": {"along a": 2.02, "along b": 2.3, "along c": 2.67}, "birefringence_at_long_wavelengths": 0.464, "birefringence_at_589_nm": 0.65, "abbe_number": null, "onset_of_direct_absorption_at_1_per_μm_eV": 3.28, "onset_above_band_gap_eV": 1.53, "onset_of_direct_absorption_at_10_per_μm_eV": 3.43, "direct_absorption_at_589_nm_per_μm": 0.028, "efficiency_of_an_ideal_solar_cell_0.5_μm_thick_by_direct_absorption_percent": 2.2}, "ground_state": {"method": "r²SCAN+rVV10", "program": "dft", "energy_above_hull_meV_per_atom": 178, "magnetic_order": "none"}, "notes_on_the_results": {"notes": ["Every transition is moved up by 0.29 eV, which makes the least direct gap 1.76 eV, as in HSE06. That is also its band gap, to within 0.02 eV.", "The transition across r²SCAN+rVV10's least direct gap, at a point near k = (0.5, 0, 0), is forbidden or nearly so: its Kane energy 2|p|²/m is under 0.01 eV. The first transition at that point whose mean Kane energy is 1 eV or more lies 2.03 eV higher.", "Direct absorption that is under 1 per μm, but can still matter in a thick piece, begins at the least direct gap of 1.76 eV.", "Some polarisation reaches 1 per μm at 3.08 eV, and at 3.49 eV all of them do, a spread of 0.41 eV. By axis, it is first reached at 3.08 eV along a, 3.49 eV along b and 3.29 eV along c.", "Up to 9 eV, the mean ε₂, smoothed by 0.1 eV, has peaks of 9.6 at 3.8 eV and 3.0 at 6.6 eV.", "Light of 589 nm lies above the direct gap, so the index there is the real part of a complex one, which we haven't tested and which can change fast with the wavelength. The mean index rises by 0.1620 from 656 to 486 nm, for an Abbe number of 8.3, which doesn't count, since the crystal absorbs at or near those wavelengths.", "Sunlight (AM1.5G) offers 21.0 mA/cm² above the band gap of 1.75 eV, of which a film 500 nm thick on a mirror, with no reflection at its front, absorbs 1.8. With only the radiative loss of a perfect absorber with that gap, a film's efficiency would be 2.2%.", "Spin–orbit coupling, which is left out, narrows the least direct gap by 0.05 eV, and may move the onsets by as much.", "The remaining notes are on the crystal's structure and ground state.", "The crystal's relaxation moved far from the starting structure.", "The crystal's strongest bonds, judged by their lengths, formed layers before its relaxation, and now form a three-dimensional network."]}, "run_times": {"this_property": ["HSE06 single point with band energies (6 atoms, 100 k-points, bands at 2 k-points): 18 s on 16 vCPUs (Intel Xeon).", "r²SCAN+rVV10 single point with independent-particle optics (6 atoms, 80 k-points, 40-point k-mesh for the optics, 77 bands, k·p interpolation between the k-points): 62 s on 4 vCPUs (Intel Xeon).", "r²SCAN+rVV10 single point with independent-particle optics (6 atoms, 80 k-points, 1 k-point for the optics, 11 empty bands): 24 s on 4 vCPUs (Intel Xeon).", "Together these used 11 vCPU-minutes."]}}